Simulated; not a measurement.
{"reaction": "InH2(SH) → InH2 + SH", "what": "Loss of SH from dihydrido(sulfanyl)indium as a radical, in the gas", "ligands": {"SH": "sulfanyl"}, "about": "Each species is calculated as one uncharged molecule in vacuum, in its lowest form found, whatever its form in a real solid, liquid or vapour. Molecules are chosen to fill series, and some have never been made.", "series": ["Loss of SH from MH2(SH) as a radical, in the gas", "Loss of X from InH2X as a radical, in the gas", "Loss of SH from In(SH)Z2 as a radical, in the gas"], "method": {"program": "The DFT code, in Gaussian basis sets, with all electrons and scalar relativity (X2C).", "structures": "Shapes, conformers and spins were searched with the learned potential OrbMol-v2. The lowest few of each spin were then relaxed in PBE0-D3(BJ), which also gave the harmonic vibrations. That used x2c-TZVPPall on C and H, and the energies' basis on other atoms.", "energies": "Single points on those structures, each with a search for lower electronic states, in x2c-TZVPPall (quadruple zeta from K on) with added diffuse functions, and with no counterpoise correction. Open shells are unrestricted, and so is a singlet where that lowers it. Each species has the spin that is lowest in ωB97M-V, which is the main method. ωB97M(2) is a double hybrid.", "CCSD(T)": "On restricted Hartree–Fock orbitals, in x2c-TZVPPall, plus MP2's change on going to x2c-QZVPPall with added diffuse functions. Hf to Hg instead have cc-pwCVTZ-PP and cc-pwCVQZ-PP, with core potentials. The valence is correlated, with any shells just under it, and the rest is frozen. It isn't extrapolated to a complete basis.", "thermal_terms": "An ideal gas at 1 bar, of rigid rotors with PBE0-D3(BJ)'s unscaled harmonic vibrations. The entropy of modes under about 100 cm⁻¹ is damped by Grimme's formula. Only one conformer counts, so entropies and free energies of floppy molecules are rough. All the methods share these terms, and the spin–orbit shift.", "charges_and_bond_orders": "Intrinsic charges and spin populations come from the DFT code's own form of intrinsic atomic orbitals, and bond orders are Wiberg–Mayer indices in similar orbitals.", "spin_orbit_coupling": "Its shift is that of self-consistent two-component PBE0, in a triple-zeta basis with spin–orbit core potentials on heavy atoms. A light degenerate radical has its first-order lowering instead, and a free F, Cl or Br atom has its hydride's shift plus that lowering (an atom's from the DFT code's built-in PBE atom)."}, "check_against_measurements": "This reaction counts as unchecked, as the check had too few cases like it. On 36 measured main-group bond enthalpies (nearly all to H, halogens or alkyls, and none of them to Ga or In), ωB97M-V is off by a mean of 10 kJ/mol (3.1%), and passes the marks that were set beforehand.", "check_of_the_search": "Of 139 random reactions that were searched again, with 2.5 times the effort and other random starts, 0 of 263 species and 2 of 32 saddles came out over 4 kJ/mol lower. The largest fall in a barrier was 41 kJ/mol (13%). The reaction enthalpies moved by a mean of 0.1 kJ/mol (0.04%). That leaves out 1 whose repeat hadn't ended.", "products_less_reactants": {"enthalpy_at_298_K_kJ_per_mol": {"ωB97M-V": 333.1, "PBE0-D3(BJ)": 327.9, "r²SCAN-D4": 323.7, "ωB97M(2)": 334.1, "CCSD(T)": 329.0}, "agreement": "The 5 values agree on its sign. They span 10 kJ/mol, or 3% of ωB97M-V's.", "its_parts_kJ_per_mol": {"ωB97M-V electronic energy": 345.5, "spin–orbit shift": -2.4, "PBE0-D3(BJ) zero-point energy": -15.5, "heating to 298 K": 5.5}, "PBE0-D3(BJ)_entropy_at_298_K_J_per_mol_K": 139, "ωB97M-V_Gibbs_energy_at_1_bar_kJ_per_mol": {"298 K": 292, "500 K": 263, "700 K": 236}, "D3(BJ)_dispersion's_part_of_PBE0's_value_kJ_per_mol": 4.3}, "the_broken_bond_in_PBE0-D3(BJ)": {"ligand": "SH", "distances_Å": {"In–S": 2.391}, "bond_order": 1.08, "relaxed_force_constant_N_per_m": 179, "ligand's_intrinsic_charge_e": -0.28, "ligand's_Bader_charge_e": -0.48, "electronic_energy_to_part_the_unrelaxed_fragments_kJ_per_mol": 343, "their_relaxation_afterwards_kJ_per_mol": {"the rest": -4, "the ligand": 0}}, "ceilings_on_the_rate": {"method": "A rough ceiling, as no path was searched: the equilibrium constant, times the rate at which the two products would rejoin if every collision of hard spheres 5 Å across did so, and at most kT/h. A barrier to rejoining, a change of spin or the need to line up makes the real rate lower, perhaps by powers of ten. It's the forward rate alone, in the high-pressure limit, so a small molecule at a reactor's pressure can be far slower, and a surface far faster. The rates aren't checked against measurements, and an error of 10 kJ/mol changes one 8-fold at 300 °C. The methods share their entropies, whose error can be tenfold too, and isn't in the spread.", "200 °C": {"log10_of_the_rate_per_s": {"ωB97M-V": -19.6, "PBE0-D3(BJ)": -19.0, "r²SCAN-D4": -18.6, "ωB97M(2)": -19.7, "CCSD(T)": -19.2}, "spread_across_methods_in_powers_of_ten": 1.2, "in_ωB97M-V": {"set_by": "the products' parting", "ΔH_kJ_per_mol": 333, "log10_of_the_prefactor_of_exp(−ΔH/RT)_per_s": 17.1}}, "300 °C": {"log10_of_the_rate_per_s": {"ωB97M-V": -13.2, "PBE0-D3(BJ)": -12.8, "r²SCAN-D4": -12.4, "ωB97M(2)": -13.3, "CCSD(T)": -12.9}, "spread_across_methods_in_powers_of_ten": 1.0, "in_ωB97M-V": {"set_by": "the products' parting", "ΔH_kJ_per_mol": 333, "log10_of_the_prefactor_of_exp(−ΔH/RT)_per_s": 17.1}}, "400 °C": {"log10_of_the_rate_per_s": {"ωB97M-V": -8.8, "PBE0-D3(BJ)": -8.4, "r²SCAN-D4": -8.1, "ωB97M(2)": -8.9, "CCSD(T)": -8.5}, "spread_across_methods_in_powers_of_ten": 0.8, "in_ωB97M-V": {"set_by": "the products' parting", "ΔH_kJ_per_mol": 332, "log10_of_the_prefactor_of_exp(−ΔH/RT)_per_s": 17.0}}}, "species": [{"species": "InH2(SH)", "name": "dihydrido(sulfanyl)indium", "formula": "H3InS", "spin": "singlet", "starts_relaxed": {"by the learned potential": 24, "by DFT, until clearly higher": 3}, "in_PBE0-D3(BJ)": {"bonds_to_the_centre": [{"ligand": "H", "count": 2, "distances_Å": {"In–H": 1.712}, "bond_order": 0.93, "relaxed_force_constant_N_per_m": 198, "ligand's_intrinsic_charge_e": -0.17}, {"ligand": "SH", "count": 1, "distances_Å": {"In–S": 2.391}, "bond_order": 1.08, "relaxed_force_constant_N_per_m": 179, "ligand's_intrinsic_charge_e": -0.28}], "angles_degrees": {"H–In–H": [130], "H–In–S": [114, 116]}, "centre's_charge_e": {"intrinsic": 0.62, "Bader": 1.15}, "dipole_moment_D": 1.61, "highest_filled_level_eV": -7.44, "orbital_gap_eV": 5.72, "zero_point_energy_kJ_per_mol": 55.1, "entropy_at_298_K_J_per_mol_K": 291, "strongest_harmonic_infrared_bands_[cm⁻¹,km/mol]": [[345, 58], [519, 85], [572, 168], [1843, 113], [1855, 213]], "atoms_Å": "In 0.000 0.000 0.000; H 0.513 -1.633 0.052; H -0.619 0.910 -1.313; S 0.193 1.144 2.091; H -0.280 2.308 1.617"}}, {"species": "InH2", "name": "indium dihydride", "formula": "H2In", "spin": "doublet", "⟨S²⟩_in_ωB97M-V": 0.753, "starts_relaxed": {"by the learned potential": 8, "by DFT, until clearly higher": 3}, "in_PBE0-D3(BJ)": {"bonds_to_the_centre": [{"ligand": "H", "count": 2, "distances_Å": {"In–H": 1.758}, "bond_order": 0.94, "relaxed_force_constant_N_per_m": 160, "ligand's_intrinsic_charge_e": -0.17}], "angles_degrees": {"H–In–H": [121]}, "centre's_charge_e": {"intrinsic": 0.35, "Bader": 0.72}, "centre's_intrinsic_spin_population": 0.8, "dipole_moment_D": 0.42, "highest_filled_level_eV": -5.42, "orbital_gap_eV": 2.86, "zero_point_energy_kJ_per_mol": 23.4, "entropy_at_298_K_J_per_mol_K": 234, "strongest_harmonic_infrared_bands_[cm⁻¹,km/mol]": [[605, 144], [1625, 130], [1686, 473]], "atoms_Å": "In 0.000 0.000 0.000; H 0.752 0.451 -1.524; H 0.871 -0.969 1.181"}}, {"species": "SH", "name": "sulfanyl radical", "formula": "HS", "smiles": "[SH]", "spin": "doublet", "⟨S²⟩_in_ωB97M-V": 0.753}], "run_times": ["search over shapes, conformers and spins, with the learned potential OrbMol-v2, 3 runs (2 to 5 atoms): 9 to 20 s each on 4 vCPUs (AMD EPYC).", "PBE0-D3(BJ) relaxations and vibrations, in the DFT code, 3 runs (2 to 5 atoms): 5 to 107 s each on 4 vCPUs (AMD EPYC).", "single points in four functionals, with PBE0's charges and bond orders, in the DFT code, 3 runs (2 to 5 atoms): 8 to 42 s each on 4 vCPUs (AMD EPYC).", "PBE0 single points without and with spin–orbit coupling, in the DFT code, 3 runs (2 to 5 atoms): 4 to 9 s each on 4 vCPUs (AMD EPYC).", "CCSD(T) in a triple-zeta basis, and MP2 in a quadruple-zeta one, in the DFT code (5 atoms): 14 s on 8 vCPUs (AMD EPYC).", "CCSD(T) in a triple-zeta basis, and MP2 in a quadruple-zeta one, in the DFT code, 2 runs (2 to 3 atoms): 4 to 17 s each on 4 vCPUs (AMD EPYC).", "PBE0-D3(BJ) single points of the two unrelaxed fragments, in the DFT code (3 atoms): 6 s on 4 vCPUs (AMD EPYC)."]}